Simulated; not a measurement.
{"material": "amorphous Si₅₈Al₃₂B₁₀ oxide", "nominal_atomic_percent": {"Al": 11.47, "B": 3.58, "O": 64.16, "Si": 20.79}, "how_its_cells_were_made": "The learned potential PET-MAD-S 1.6 cooled 6 melts of about 101 atoms (starting temperature 4300 to 4500 K) at 120 K/ps, with its pressure corrected to DFT's, to 45% of their starting temperature, and then to 300 K in a few ps. VASP, in r²SCAN+rVV10 without spin, then relaxed each glass's atoms and volume at 0 K. Springs kept the hot anions from pairing. So fast a quench leaves more disorder than a real glass has, and the composition may really crystallise or unmix.", "cell": "Number 3 of 6. One cell's values scatter about the glass's.", "atoms_in_the_cell": {"Al": 12, "B": 4, "O": 66, "Si": 21}, "structure": {"method": "A learned potential's quench, last relaxed in r²SCAN+rVV10 by our DFT code.", "cubic_cell_side_angstrom": 11.348, "positions_angstrom": {"Al": [[6.5, 1.55, 3.27], [1.18, 4.08, 4.64], [10.96, 9.73, 3.8], [4.92, 10.68, 10.74], [8.22, 11.04, 10.59], [0.66, 2.38, 9.8], [4.77, 9.52, 8.29], [2.17, 9.74, 3.52], [6.65, 0.33, 8.48], [5.85, 7.89, 3.79], [0.94, 6.7, 3.13], [10.7, 3.76, 7.45]], "B": [[3.3, 9.82, 6.16], [6.47, 1.33, 6.05], [0.65, 11.05, 9.05], [10.5, 5.38, 5.04]], "O": [[0.58, 6.59, 1.47], [5.2, 0.44, 2.98], [11.14, 0.85, 9.15], [3.33, 9.96, 2.33], [8.14, 1.1, 3.09], [0.92, 11.09, 3.56], [10.68, 3.19, 10.45], [0.95, 3.18, 8.18], [6.51, 11.16, 10.14], [3.9, 0.41, 0.46], [2.7, 9.43, 5.08], [2.88, 7.1, 8.93], [10.02, 10.97, 7.19], [4.22, 6.96, 0.01], [7.36, 4.59, 4.87], [10.68, 1.27, 2.2], [5.9, 9.28, 4.9], [3.3, 2.09, 7.85], [10.62, 7.83, 10.69], [5.86, 4.19, 6.95], [11.07, 4.38, 5.83], [1.84, 7.95, 11.02], [6.08, 3.0, 2.49], [10.13, 8.45, 7.97], [4.22, 9.11, 9.95], [6.26, 1.55, 7.34], [10.76, 9.23, 5.43], [2.22, 5.56, 3.98], [5.81, 7.79, 2.06], [8.81, 0.29, 0.68], [0.89, 2.56, 3.88], [9.67, 10.29, 2.85], [3.74, 8.94, 7.11], [6.76, 6.43, 11.34], [4.34, 7.13, 4.16], [11.2, 5.5, 3.89], [2.09, 1.97, 10.62], [7.15, 4.95, 9.13], [8.29, 9.26, 6.18], [7.33, 7.13, 4.25], [8.41, 0.7, 8.97], [2.02, 1.47, 1.85], [7.35, 6.35, 6.83], [5.17, 6.4, 8.19], [8.98, 5.08, 10.96], [0.24, 9.89, 9.51], [4.45, 11.29, 8.87], [3.46, 11.21, 6.44], [1.88, 11.26, 8.53], [4.04, 3.0, 0.78], [0.88, 8.48, 3.33], [3.23, 6.23, 6.33], [9.81, 2.28, 7.33], [5.08, 5.26, 1.67], [7.01, 0.18, 5.53], [4.62, 4.55, 4.7], [10.08, 4.91, 8.53], [6.16, 2.29, 5.05], [5.57, 10.09, 0.9], [6.31, 10.08, 7.57], [9.46, 6.11, 5.42], [0.34, 5.58, 10.49], [6.53, 3.82, 0.03], [8.91, 9.61, 9.96], [2.26, 3.66, 5.96], [3.17, 4.6, 8.33]], "Si": [[3.24, 0.51, 7.89], [7.85, 6.1, 5.3], [9.28, 0.39, 2.21], [10.26, 8.9, 9.54], [6.43, 5.45, 7.8], [7.37, 5.06, 10.73], [0.53, 6.98, 11.29], [6.86, 9.95, 5.94], [5.5, 6.68, 0.99], [3.65, 5.88, 4.79], [9.77, 0.91, 8.1], [5.44, 3.74, 1.26], [9.82, 9.42, 6.69], [2.97, 1.8, 0.6], [2.46, 3.42, 7.5], [5.96, 3.94, 5.34], [3.59, 6.11, 7.89], [3.29, 7.75, 10.35], [0.77, 1.31, 2.9], [4.57, 10.84, 1.88], [10.32, 4.73, 10.12]]}}, "density": {"method": "The volume that VASP's r²SCAN+rVV10 gave after the learned potential's quench.", "known_error": "It was 4% from the measured density (root mean square) in 45 oxide glasses and dense films.", "g_per_cm3": 2.29}, "thermal_conductivity": {"method": "Calculated by the harmonic theory of Allen and Feldman, in r²SCAN+rVV10 without spin, by our plane-wave PAW DFT code. That relaxed the cell's atoms again at its volume, to 0.003 eV/Å, and found its force constants by perturbation theory, at 500 eV and Γ. They were interpolated to 4×4×4 wavevectors, with the long-ranged forces of the Born charges. A mode's diffusivity sums its couplings to the others by the heat flux, and we gave that sum's delta function a Gaussian's standard deviation of 1.5 meV, which is four spacings of the lower half of the modes. The modes have Bose–Einstein statistics, and the structure is frozen at every temperature. Anharmonicity, the long free paths of sound waves, any electrons' heat and a film's interfaces are left out.", "known_error": "It usually reads low, and it failed its check on films. For about 55 bulk oxide glasses at room temperature, it gave a median 0.8 of the measured value, and 0.65 to 1.1 for eight in ten. About a quarter of those were measured as diffusivities, which we multiplied by our own heat capacities. For 19 oxide and nitride films the median was 0.8 too, but that range was 0.5 to 1.6, and it predicted the changes between one laboratory's films no better than assuming none. In–Zn and In–Ga–Zn oxides read 0.45 to 0.75, and no oxide of Hf or Zr could be checked. Other temperatures are nearly unchecked, and the cold values can be much lower still, as Si₃N₄'s was at 100 K.", "at_300_k_w_per_m_k": 0.953, "along_x_y_and_z_at_300_k_w_per_m_k": [1.03, 0.852, 0.976], "by_temperature_w_per_m_k": {"100 K": 0.484, "150 K": 0.666, "200 K": 0.793, "250 K": 0.885, "300 K": 0.953, "400 K": 1.05, "500 K": 1.1, "600 K": 1.14}}, "dielectric_response": {"method": "Perturbation theory in r²SCAN+rVV10 by our DFT code, on a shifted 2×2×2 mesh, with the ions' part from the harmonic modes at Γ. One soft mode can dominate that part in a cell.", "known_error": "These weren't themselves checked against measurements. In 356 oxide cells both constants were a median 2% above those of a method in VASP, whose static constant erred by about 25% against measured oxides. That one was 1.6 to 1.8 times too high for five of nine films with much La or Zr, and only 0.4 to 0.6 of the four highest measured constants, those of Nb₂O₅, SrTa₂O₆, LaLuO₃ and a bismuth borate.", "electronic_dielectric_constant": 2.23, "static_dielectric_constant": 4.58, "mean_born_charges_e": {"Al": 2.69, "B": 2.13, "O": -1.63, "Si": 3.18}}, "run_times": ["r²SCAN+rVV10 relaxation, perturbation theory with a field and Allen–Feldman sums in our DFT code (103 atoms): 452 s on 16 vCPUs (AMD EPYC)."]}